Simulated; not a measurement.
{"subject": "Diffusion of one Sn adatom on bare β-Mo₂N(001)", "series": ["Adatoms on bare β-Mo₂N(001), in which the adatom changes", "Sn adatoms on bare faces of compounds and semiconductors, in which the substrate changes"], "substrate": "The cell has Mo₆₄N₃₂ and one adatom, in 12.01 × 12.01 Å at 90°, and is 21.9 Å high. The slab was cut from the bulk crystal, with 4 atomic layers. The lowest 2 are held at the bulk's places. The best arrangements from annealing with the learned potential PET-MAD-S were at most 0.01 eV lower in DFT. Its lattice constants are r²SCAN+rVV10's. In r²SCAN+rVV10 this slab is slightly lower with weak magnetic moments, which may be an artefact of the functional. The clean slab was relaxed in each semilocal method, also from one random shake, which found nothing lower by over 0.02 eV.", "method": {"rev-vdW-DF2": "Plane-wave PAW in the DFT code, with a cutoff of 510 eV (the middle of a smooth one), 3 × 3 k-points centred on Γ, Gaussian smearing of 0.15 eV extrapolated to zero, and a dipole correction. Sites and saddles were run without spin, unless a test of each found a lower magnetic state. Each site and saddle is converged to 0.03 eV/Å on DFT's own forces, and each saddle's DFT curvature along its path is negative or nearly zero, unless a doubt says otherwise. Forces had an SCF tolerance of 1e-6 eV an atom, which is looser than the default. Each energy had the default, and the program's search for lower electronic states. In a magnetic slab that search keeps the order of the slab's moments.", "r²SCAN+rVV10": "Converged in the same way in the same cell, with a cutoff of 510 eV. Its points began at rev-vdW-DF2's, and it had no search of its own for other sites or paths.", "RPBE": "Converged in the same way in the same cell, with a cutoff of 510 eV. Its points began at rev-vdW-DF2's, and it had no search of its own for other sites or paths.", "search": "The learned potential PET-MAD-S v1.6.0 and then PET-OMat-S v1.0.0, corrected to this case's 20 rev-vdW-DF2 points, proposed the structures. From 9 unlike places it found 2 sites and traced 1 path between sites. Exchange with the surface's atoms isn't covered. Every energy here is DFT's, but which sites a saddle joins, and the stability of each point in other directions, rest on that corrected potential.", "left_out": "The energies have no zero-point or thermal part, and no spin–orbit coupling. The cell is neutral, and the surface has no defects but those named."}, "known_errors": ["Against 87 measured barriers on flat faces, mostly of metals, r²SCAN+rVV10's median error is 26% (0.08 eV), more often too high than too low, which misses our mark of 20%. Between cases that share an adatom or a substrate and differ by over 0.1 eV, it has the right order in 169 of 186 pairs, with a mean error of 47% of the mean difference. The measurements have errors too, and those of different laboratories sometimes differ severalfold. Only 9 of them aren't on metals (Ge(001), Si(001), TiO2(110), graphene), and there the median error is 31% (0.09 eV), or 26% in PBEsol.", "Against 26 measured adsorption energies of metal atoms, nearly all on metals, r²SCAN+rVV10's median error is 26% (0.53 eV; always guessing the measured median gives 15%), and it binds too strongly in 21. That misses our mark of 10%.", "A harder search from other starts, begun on another potential, was made for 19 random cases of this sort (4 slower ones, on the less symmetric faces above all, had not ended, and may do worse). It changed 1 of 18 barriers by over 0.03 eV (+0.12 eV), and 3 more had a value in only one of the searches. Rearranged structures are only met by chance, and it met one over 0.1 eV below the usual search's lowest in 4 of those cases. In one its lowest site was 0.1 eV (3%) lower.", "Thicker or wider slabs of this sort weren't tried with an adatom."], "meanings": "An adsorption energy is from the clean slab and the free atom, and is negative where the atom binds. A barrier for hopping is the highest saddle on the lowest route that was found from the adatom's lowest site to a copy of it, less that site's energy. A structure counts as rearranged, and not as a site, if an atom of the slab has left its place, or if the adatom lies over 2 Å below where it would touch the slab from above (by covalent radii).", "doubts": ["Some of these results are doubtful; see the notes after them."], "energies_eV": {"barrier for hopping, in the easiest direction": {"rev-vdW-DF2": 0.994, "r²SCAN+rVV10": 1.105, "RPBE": 0.916}, "adsorption energy": {"rev-vdW-DF2": -4.32, "r²SCAN+rVV10": -4.502, "RPBE": -3.516}}, "agreement_between_methods": ["The barrier for hopping spans 0.189 eV among these 3 methods, or 19% of their mean size.", "The adsorption energy spans 0.986 eV among these 3 methods, or 24% of their mean size.", "They agree on the sign of each energy that more than one of them gives."], "rates_per_second": {"about": "At 25, 100, 250 and 400 °C, for crossing one copy of that saddle from the site that its barrier counts from, by transition-state theory with no tunnelling or recrossing. Every method takes rev-vdW-DF2's prefactors, which treat the adatom alone, on a held slab, as a quantum harmonic oscillator. The prefactors haven't been checked against measurements, and an error of 0.1 eV in a barrier changes a rate 49-fold at 25 °C and 5.6-fold at 400 °C.", "hopping, in the easiest direction": {"prefactor": "3.2e12, 3.2e12, 3.2e12, 3.2e12 (from vibrations of 2.7, 3.2 and 3.7 THz at the site, and 2.4 and 4.1 THz across the saddle)", "rev-vdW-DF2": "5.1e-5, 1.2e-1, 8.5e2, 1.2e5", "r²SCAN+rVV10": "6.7e-7, 3.8e-3, 7.2e1, 1.7e4", "RPBE": "1.1e-3, 1.4e0, 4.8e3, 4.4e5", "fastest_over_slowest": "1.6e3, 3.6e2, 66, 26"}}, "routes_in_rev-vdW-DF2": {"barrier for hopping, in the easiest direction": "Routes of this height span the whole plane. On the corrected potential one of them has 2 moves, of 3.0 and 3.0 Å, and advances by (3.0, 3.0) Å."}, "sites_and_saddles_in_rev-vdW-DF2": {"lowest site": {"nearest_neighbours_A": "2 Mo at 2.84, 2 Mo at 2.87", "height_over_the_clean_slab's_outermost_atom_A": 1.64, "most_displaced_atom_of_the_slab": "N, by 0.08 Å", "adatom's_Bader_charge_e": -0.13, "adatom's_Hirshfeld_moment_muB": 0.0, "change_in_the_work_function_eV": 0.2, "atoms_around_the_adatom_A": "Sn 0.00 0.00 0.00; Mo 1.49 -1.49 -1.91; Mo -1.49 1.49 -1.91; Mo -1.47 -1.47 -1.97; Mo 1.47 1.47 -1.97; N 0.01 -3.06 -1.70; N -0.01 3.06 -1.70; N 3.06 -0.01 -1.70; N -3.06 0.01 -1.70; Mo 0.00 0.00 -3.72"}, "saddle of the hop": {"energy_over_the_lowest_site_eV": 0.994, "nearest_neighbours_A": "1 N at 2.49, 1 Mo at 2.77, 1 Mo at 2.81", "height_over_the_clean_slab's_outermost_atom_A": 1.99, "most_displaced_atom_of_the_slab": "Mo, by 0.11 Å", "adatom's_Bader_charge_e": 0.15, "adatom's_Hirshfeld_moment_muB": 0.0, "change_in_the_work_function_eV": 0.02, "adatom's_rough_share_of_the_motion_along_the_path": 0.97, "atoms_around_the_adatom_A": "Sn 0.00 0.00 0.00; N 0.09 -1.38 -2.07; Mo -1.45 0.19 -2.36; Mo 1.66 0.24 -2.25; Mo -1.46 -2.86 -2.28; N -2.96 1.70 -2.03; Mo 1.58 -2.85 -2.35; N 3.13 1.71 -1.98; Mo -1.42 3.17 -2.28"}, "other site 1": {"energy_over_the_lowest_site_eV": 0.769, "nearest_neighbours_A": "1 N at 2.22, 2 Mo at 3.05, 2 Mo at 3.08", "height_over_the_clean_slab's_outermost_atom_A": 1.85, "most_displaced_atom_of_the_slab": "N, by 0.37 Å", "adatom's_Bader_charge_e": 0.13, "adatom's_Hirshfeld_moment_muB": 0.0, "change_in_the_work_function_eV": 0.0, "atoms_around_the_adatom_A": "Sn 0.00 0.00 0.00; N 0.00 0.00 -2.22; Mo 1.56 1.56 -2.10; Mo -1.56 -1.56 -2.10; Mo 1.51 -1.51 -2.22; Mo -1.51 1.51 -2.22"}}, "clean_surface": {"work_function_eV": {"rev-vdW-DF2": 4.14, "r²SCAN+rVV10": 3.77, "RPBE": 3.64}, "top_layer's_d_band_centre_from_the_Fermi_level_eV": {"rev-vdW-DF2": {"Mo": -0.27}}, "largest_Hirshfeld_moment_of_an_atom_muB": {"rev-vdW-DF2": 0.0, "r²SCAN+rVV10": 0.51, "RPBE": 0.0}}, "free_atom": {"moment_muB": {"rev-vdW-DF2": 2.0, "r²SCAN+rVV10": 2.0, "RPBE": 2.0}, "has_fractional_occupations_in": ["rev-vdW-DF2"]}, "notes_on_the_results": {"doubts": ["The clean slab is magnetic in r²SCAN+rVV10 (up to 0.51 μB on an atom), but not in rev-vdW-DF2 and RPBE. That magnetism may be an error of the functional, which its values then carry."]}, "run_times": ["r²SCAN+rVV10 relaxation of a clean slab (96 atoms): 3,805 s on 16 vCPUs (AMD EPYC).", "rev-vdW-DF2 relaxation of a clean slab, 2 runs (96 atoms): 217 to 707 s each on 16 vCPUs (AMD EPYC).", "search for sites and paths on the learned potential PET-MAD-S v1.6.0 (97 atoms): 240 s on 8 vCPUs (AMD EPYC).", "rev-vdW-DF2 single points that steer the search in the DFT code, 3 runs (97 atoms): 16 to 28 s each on one H100.", "search for sites and paths on the learned potential PET-OMat-S v1.0.0, corrected to the DFT points so far, 3 runs (97 atoms): 74 to 198 s each on 8 vCPUs (AMD EPYC).", "rev-vdW-DF2 points that settle a minimum, and its search for lower states, in the DFT code, 2 runs (97 atoms): 60 to 61 s each on one H100.", "rev-vdW-DF2 points that settle a saddle, and its search for lower states, in the DFT code (97 atoms): 57 s on one H100.", "rev-vdW-DF2 single point of a clean slab, with the search for lower states, in the DFT code (96 atoms): 525 s on 16 vCPUs (AMD EPYC).", "rev-vdW-DF2 states of a free atom in the DFT code (1 atoms): 86 s on 8 vCPUs (AMD EPYC).", "rev-vdW-DF2 single points for the adatom's vibrations in the DFT code, 2 runs (97 atoms): 32 to 33 s each on one H100.", "r²SCAN+rVV10 single point of a clean slab, with the search for lower states, in the DFT code (96 atoms): 1,159 s on 16 vCPUs (AMD EPYC).", "r²SCAN+rVV10 states of a free atom in the DFT code (1 atoms): 259 s on 8 vCPUs (AMD EPYC).", "r²SCAN+rVV10 points that settle a minimum, and its search for lower states, in the DFT code (97 atoms): 63 s on one H100.", "r²SCAN+rVV10 points that settle a saddle, and its search for lower states, in the DFT code (97 atoms): 93 s on one H100.", "RPBE relaxation of a clean slab, 2 runs (96 atoms): 234 to 774 s each on 16 vCPUs (AMD EPYC).", "RPBE single point of a clean slab, with the search for lower states, in the DFT code (96 atoms): 645 s on 16 vCPUs (AMD EPYC).", "RPBE states of a free atom in the DFT code (1 atoms): 86 s on 8 vCPUs (AMD EPYC).", "RPBE points that settle a minimum, and its search for lower states, in the DFT code (97 atoms): 56 s on one H100.", "RPBE points that settle a saddle, and its search for lower states, in the DFT code (97 atoms): 66 s on one H100."]}